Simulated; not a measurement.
{"formula": "RbYTe2", "space_group": "P6_3/mmc", "property": "refractive index and optical absorption", "method": {"name": "r²SCAN with spin–orbit coupling, by independent particles, with the shift that would give HSE06's gap without the coupling, and without excitons, local fields or phonons", "program": "dft", "known_error": "In our tests it missed 15 measured gaps of compounds of Tl, Pb or Bi by 0.4 eV on average, mostly too low, and eight refractive indices were 4% too high."}, "notes": ["Each transition is smeared by 0.1 eV, which limits how well an onset is placed.", "The onsets share the error of HSE06's gap. In our tests on 150 semiconductors to which it gave 1 to 4 eV, HSE06 missed the measured gap by 0.3 eV on average, and was up to about 1 eV too narrow in ionic ones.", "The remaining notes are on the crystal's structure and ground state.", "The gap in r²SCAN+rVV10 is typically 20 to 30% too narrow, by our tests.", "With spin–orbit coupling a gap in r²SCAN+rVV10 is usually too narrow, so it needn't be nearer the real one than the gap without."], "values": {"refractive_index_at_long_wavelengths": 2.44, "electronic_permittivity": 5.97, "refractive_index_at_589_nm": 2.73, "refractive_index_at_589_nm_by_polarisation": {"across c": 2.81, "along c": 2.57}, "birefringence_at_long_wavelengths": 0.129, "birefringence_at_589_nm": 0.234, "abbe_number": null, "onset_of_direct_absorption_at_1_per_μm_eV": 2.67, "onset_above_band_gap_eV": 0.92, "onset_of_direct_absorption_at_10_per_μm_eV": 2.8, "direct_absorption_at_589_nm_per_μm": 0, "efficiency_of_an_ideal_solar_cell_0.5_μm_thick_by_direct_absorption_percent": 5.4}, "structure": {"cell": {"a": 4.48, "c": 16.929}, "sites": [["Rb", "2c", "1/3", "2/3", 0.25], ["Y", "2a", 0, 0, 0], ["Te", "4f", "1/3", "2/3", 0.6009]], "relaxed_in": "r²SCAN+rVV10", "starting_structure": "a calculated one from the Materials Project"}, "ground_state": {"method": "r²SCAN+rVV10", "program": "dft", "energy_above_hull_meV_per_atom": 0, "magnetic_order": "none"}, "notes_on_the_results": {"notes": ["Every transition is moved up by 0.42 eV, which without the coupling would make the least direct gap 2.91 eV, as in HSE06. The coupling narrows r²SCAN's least direct gap by 0.24 eV, to 2.26 eV, which the shift makes 2.67 eV. It narrows r²SCAN's band gap by 0.28 eV, and the same change turns the 2.04 eV in HSE06 into 1.76 eV.", "The polarisations' onsets lie close together: their spread, from where one reaches 1 per μm to where all do, is 0.02 eV.", "Up to 10 eV, the mean ε₂, smoothed, has peaks of 7.6 at 3.3 eV, 7.5 at 5.1 eV and 7.4 at 6.0 eV.", "The mean index rises by 0.3891 from 656 to 486 nm, for an Abbe number of 4.5, which doesn't count, since the crystal absorbs at or near those wavelengths.", "Sunlight (AM1.5G) offers 20.9 mA/cm² above the band gap of 1.76 eV, of which a film 500 nm thick on a mirror, with no reflection at its front, absorbs 4.2 by direct transitions. With only the radiative loss of a perfect absorber with that gap, a film's efficiency would be 5.4%. With so indirect a gap a real film also absorbs with a phonon's help, as silicon does, and could be far more efficient.", "Without the coupling, by the same functional and shift, absorption would reach 1 per μm at 2.91 eV, which is 0.87 eV above its band gap of 2.04 eV; the index at 589 nm would be 2.70; a film's efficiency would be 3.6%."]}, "run_times": {"this_property": ["r²SCAN single point, 2 runs (8 atoms): 7 s (50 k-points) and 9 s (243 k-points) on 4 vCPUs (Intel Xeon).", "r²SCAN single point with band energies, 3 runs (8 atoms, 50 k-points): from 6 s (bands at 10 k-points) to 11 s (bands at 28 k-points) on 4 vCPUs (Intel Xeon), summing to 25 s.", "HSE06 single point with band energies (8 atoms, 50 k-points, bands at 3 k-points): 18 s on 16 vCPUs (AMD EPYC).", "r²SCAN+SOC single point with band energies (8 atoms, 50 k-points, with a search for the band edges over many further k-points): 14 s on 16 vCPUs (Intel Xeon).", "r²SCAN+SOC single point with independent-particle optics (8 atoms, 72 k-points, 9,000-point k-mesh for the optics, 122 empty bands): 22 min on 32 vCPUs (AMD EPYC).", "r²SCAN single point with independent-particle optics (8 atoms, 72 k-points, 9,000-point k-mesh for the optics, 61 empty bands): 2.6 min on 16 vCPUs (AMD EPYC).", "r²SCAN single point with independent-particle optics (8 atoms, 98 k-points, 61 empty bands): 3.3 min on 4 vCPUs (AMD EPYC).", "Together these used 13 vCPU-hours."]}}